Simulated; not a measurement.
{"formula": "BaLaCuSe3", "space_group": "Pnma", "property": "relaxed structure and formation energy", "method": {"name": "r²SCAN+rVV10", "program": "dft", "known_error": "On compounds with a large volume per atom in our tests, it missed measured formation enthalpies by 0.06 eV per atom and volumes by 1.7% on average. Its competing phases and elements may have used one too. Put on one zero, their energies agreed within 0.13 meV per atom in nine of ten, but about one magnetic run in fifty ended in another state."}, "notes": ["A learned potential took the relaxation's first steps, and DFT finished it. No distortion of lower symmetry was looked for, except any that an order of spins or orbitals brings, so the crystal may be unstable against one.", "The hull is built from a list of measured and predicted phases of these elements, in the same method. Most of those were relaxed by a learned potential and then loosely by DFT, which in a few left the potential's cell as it was.", "In our tests the cohesive energies of 22 transition metals missed by 0.4 eV per atom on average, and a compound carries its elements' errors in proportion.", "A label such as Se1 counts that element's sites, in the structure's order.", "The formation energy is relative to bcc Ba, double hcp La, fcc Cu and trigonal Se.", "r²SCAN+rVV10 puts Cu's and Ag's filled d levels too high, so such a compound's gap is typically 0.6 to 1.1 eV too narrow, and can close."], "structure": {"cell": {"a": 11.218, "b": 4.275, "c": 13.792}, "sites": [["Ba", "4c", 0.2188, 0.25, 0.005], ["La", "4c", 0.4873, 0.25, 0.7655], ["Cu", "4c", 0.2623, 0.25, 0.2831], ["Se", "4c", 0.0965, 0.25, 0.399], ["Se", "4c", 0.2435, 0.25, 0.6821], ["Se", "4c", 0.4467, 0.25, 0.3795]], "relaxed_in": "r²SCAN+rVV10", "before_relaxation": {"source": "a calculated one from the Materials Project", "space_group": "Pnma", "cell": {"a": 11.247, "b": 4.31, "c": 14.032}, "sites": [["Ba", "4c", 0.2283, 0.25, 0.0041], ["La", "4c", 0.4903, 0.25, 0.7598], ["Cu", "4c", 0.2586, 0.25, 0.2835], ["Se", "4c", 0.088, 0.25, 0.3945], ["Se", "4c", 0.2445, 0.25, 0.6817], ["Se", "4c", 0.4421, 0.25, 0.3822]]}}, "values": {"formation_energy_eV_per_atom": -1.876, "energy_above_hull_meV_per_atom": 0, "cohesive_energy_eV_per_atom": 4.99, "band_gap_eV": 1.39, "gap_is_direct": true, "least_direct_gap_eV": 1.39, "density_g_per_cm3": 5.79, "volume_Å3_per_atom": 27.56, "magnetic_order": "none", "dimensions_of_bonding": 3, "is_polar": false, "nearest_neighbours_Å": {"Cu–Se": 2.45, "La–Se": 2.96, "Ba–Se": 3.27}, "neighbours": {"Ba": "7 Se (2 at 3.27, 4 at 3.32 and 1 at 3.44 Å)", "La": "6 Se (1 at 2.96, 3 at 2.97 and 2 at 3.02 Å) [LaSe₆ octahedron, angles 86 to 99°]", "Cu": "4 Se (1 at 2.45, 1 at 2.46 and 2 at 2.55 Å) [CuSe₄ tetrahedron, angles 107 to 114°]", "Se1": "1 Cu at 2.45 Å, 2 La at 2.97 Å and 2 Ba at 3.32 Å", "Se2": "2 Cu at 2.55 Å (114° apart), 2 La at 2.96 and 2.97 Å and 2 Ba at 3.27 Å", "Se3": "1 Cu at 2.46 Å, 2 La at 3.02 Å and 3 Ba (2 at 3.32 and 1 at 3.44 Å)"}, "shortest_distances_of_other_pairs_Å": {"La–Cu": 3.53, "Ba–Cu": 3.74}, "lowest_mixture_of_other_formulas": [{"formula": "BaLa2Se4", "space_group": "I-42d", "share_of_atoms": 0.583, "formation_energy_eV_per_atom": -2.383, "structure_is_from": "the Materials Project"}, {"formula": "BaCu2Se2", "space_group": "Pnma", "share_of_atoms": 0.417, "formation_energy_eV_per_atom": -1.062, "structure_is_from": "the Materials Project"}], "energy_above_that_mixture_meV_per_atom": -43}, "notes_on_the_results": {"notes": ["Through its 7 Se, Ba shares faces with 2 Ba, edges with 2 Ba, 4 La and 3 Cu, and corners with 6 La and 3 Cu. Through its 6 Se, La shares edges with 4 Ba, 2 La and 4 Cu, and corners with 6 Ba and 2 La (La–Se–La 143°). Through its 4 Se, Cu shares edges with 3 Ba and 4 La, and corners with 3 Ba and 2 Cu (Cu–Se–Cu 114°).", "An estimate puts this formula's other structure higher. It rests on a stored DFT result in the DFT code's r²SCAN, shifted by a fit to the scale of the DFT code's r²SCAN+rVV10. Only the shift depends on a structure that a learned potential relaxed. The nearest is in space group Cmcm, and is estimated to lie about 5 meV per atom higher.", "The relaxed crystal is itself among the listed phases, one from the Materials Project, and the Materials Project or the COD lists a sample in its space group.", "No moments survive from a start with parallel spins.", "The band gap is direct, at Γ."]}, "run_times": {"relaxation_and_ground_state": ["The learned potential PET-MAD, first guess at the structure, which DFT may not use (24 atoms): 10 s on 4 vCPUs (AMD EPYC).", "r²SCAN+rVV10 single point (24 atoms, 12 k-points, spin-polarised): 39 s on 4 vCPUs (AMD EPYC).", "r²SCAN+rVV10 single point (24 atoms, 72 k-points): 20 s on 16 vCPUs (AMD EPYC).", "r²SCAN+rVV10 relaxation (24 atoms, 12 k-points, 6 steps): 19 s on 16 vCPUs (AMD EPYC).", "r²SCAN+rVV10 single point with band energies, 2 runs (24 atoms, 20 k-points): 11 s (bands at 4 k-points) and 27 s (bands at 45 k-points) on 16 vCPUs (AMD EPYC).", "Together these used 24 vCPU-minutes."]}}